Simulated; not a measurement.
{"formula": "Co2CrO5", "space_group": "C2/c", "property": "a calculation that gave no result", "of": {"calculation": "magnetocrystalline anisotropy", "settings": {"functional": "r2SCAN", "self-consistent": false}}, "method": {"name": "magnetocrystalline anisotropy, for the crystal as relaxed in r²SCAN+U (U = 2.3 eV on Co and 1 eV on Cr)", "program": "dft"}, "notes": ["The remaining notes are on the crystal's structure and ground state.", "r²SCAN+U can choose the wrong magnetic order, or give one to a crystal that really has none."], "structure": {"cell": {"a": 9.284, "b": 4.89, "c": 6.881, "beta": 111.79}, "sites": [["Co", "8f", 0.12, 0.4926, 0.2079], ["Cr", "4a", 0, 0, 0], ["O", "4e", 0, 0.7996, 0.25], ["O", "8f", 0.0852, 0.3453, 0.4439], ["O", "8f", 0.1882, 0.1522, 0.153]], "relaxed_in": "r²SCAN+U (U = 2.3 eV on Co and 1 eV on Cr)", "starting_structure": "a calculated one from the Open Quantum Materials Database"}, "ground_state": {"method": "r²SCAN+U", "program": "dft", "energy_above_hull_meV_per_atom": 96, "magnetic_order": "antiferromagnetic"}, "notes_on_the_results": {"notes": ["The anisotropy is not settled, since spin–orbit coupling cants the spins or mixes the levels too strongly for second variation to hold. Second variation gives K = 286.62 MJ/m³, which isn't given as a value. Spin–orbit coupling is added to the collinear state by second variation. In r²SCAN the spin moments within atomic spheres are Co ±0.07 and ±0.02; Cr ±1.86; O3 ±0.13 μB. This calculation leaves out the U, so its moments and gap differ from the ground state's. Without spin–orbit coupling, and on a rough k-mesh, the gap is about 0.4 eV. The finest k-mesh has 480 points, with 161 empty bands and a smearing of 0.05 eV.", "The remaining notes are on the crystal's structure and ground state.", "In our tests on oxides of tetravalent or pentavalent Cr, so narrow a gap in r²SCAN with a U was typically a quarter of HSE06's. So it may be several times too narrow, though the only one that we could set against measurement was too wide."]}, "run_times": {"this_calculation": ["r²SCAN single point with force-theorem magnetic anisotropy, stopped by an error, 3 runs (32 atoms, 60 k-points, spin-polarised): from 2.3 min to 7.2 min (480-point k-mesh for the non-self-consistent bands) on 16 vCPUs (AMD EPYC), summing to 16 min.", "r²SCAN single point with force-theorem magnetic anisotropy, stopped by an error (32 atoms, 60 k-points, 480-point k-mesh for the non-self-consistent bands, spin-polarised): 6.1 min on 32 vCPUs (AMD EPYC).", "r²SCAN single point with force-theorem magnetic anisotropy, 2 runs (32 atoms, 60 k-points, spin-polarised): 2.4 min and 8.5 min (480-point k-mesh for the non-self-consistent bands) on 16 vCPUs (AMD EPYC).", "pymatgen, Ewald sums of magnetic dipoles: 2 s on 4 vCPUs (AMD EPYC).", "Together these used 10 vCPU-hours."]}}